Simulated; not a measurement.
{"formula": "Hf5GaSb3", "space_group": "P6_3/mcm", "property": "vacancy", "of": {"defect": "Ga vacancy", "charge": 0}, "method": {"name": "r²SCAN supercell, relaxed in a fixed cell", "program": "dft", "known_error": "In 25 pure metals the vacancy's energy was 0.3 eV from the measured one on average and up to 1.1 eV off; no alloy or metallic compound was checked, and of magnetic compounds only two oxides, whose O vacancies were 0.3 and 0.9 eV too high."}, "notes": ["It is in a supercell of 54 atoms that repeats every 10.3 Å.", "Its cell was run without spin, so no moment was looked for.", "In the compound the chemical potential of Ga is at most its element's, and wherever it is lower, the vacancy costs less by as much.", "The values leave out spin–orbit coupling."], "values": {"formation_energy_with_its_atom_put_in_its_element_eV": 1.5, "the_same_with_no_atom_moved_eV": 1.78, "element_as": "α-Ga (space group Cmce)", "change_of_net_moment_muB": null}, "structure": {"cell": {"a": 8.583, "c": 5.76}, "sites": [["Hf", "4d", "1/3", "2/3", 0], ["Hf", "6g", 0.2682, 0, 0.25], ["Ga", "2b", 0, 0, 0], ["Sb", "6g", 0.6098, 0, 0.25]], "relaxed_in": "r²SCAN", "starting_structure": "a calculated one from the Materials Cloud three-dimensional crystals database, as copied in the data set Massive Atomic Diversity"}, "ground_state": {"method": "r²SCAN", "program": "dft", "energy_above_hull_meV_per_atom": 0, "magnetic_order": "none"}, "notes_on_the_results": {"notes": ["Relaxing moves the nearest atoms: 6 Hf by 0.09 Å inwards; 2 Ga by 0.07 Å outwards.", "A learned potential (PET-OMat) gave DFT its first guess, and found no other low minimum by pushing the atoms around this vacancy.", "The remaining notes are on the crystal's structure and ground state.", "Spin–orbit coupling takes the ground state's density of states at the Fermi level from 0.35 to 0.28 per eV per atom."]}, "run_times": {"this_property": ["The learned potential PET-OMat, relaxations of a supercell with a vacancy (53 atoms, 1 defect position): 32 s on 16 vCPUs (AMD EPYC).", "r²SCAN relaxation in a fixed cell, 2 runs (3×3×3 k-mesh): 28 s (54 atoms, 4 steps) and 44 s (53 atoms, 5 steps) on 16 vCPUs (AMD EPYC).", "r²SCAN single point, 3 runs: from 23 s (18 atoms, 384 k-points) to 46 s (53 atoms, 128 k-points) on 16 vCPUs (AMD EPYC), summing to 94 s.", "r²SCAN single point (18 atoms, 81 k-points): 22 s on 4 vCPUs (AMD EPYC).", "Together these used 54 vCPU-minutes.", "Its runs, timed or not, include those on the perfect crystal, but not any shared ones behind its element's energy."]}}